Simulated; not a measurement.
{"what": "Modifying a surface, as before an etch: H replaced by Br, on Ge(110), with one H on each top Ge atom", "coverage": "6 exchanges in the cell, which is 4.4 per nm², or 1 for each (1×1) cell of the unreconstructed face", "series": "The coverage changes, through 1, 3, 6, 9 and 12 in the cell.", "method": "Plane-wave PAW DFT in our DFT code, with a smooth cutoff centred on 570 eV, a Γ-centred 3×3 mesh, a dipole correction, and Gaussian smearing of 0.02 eV, extrapolated to zero. Slabs and gases were relaxed in r²SCAN+rVV10. RPBE, rev-vdW-DF2 and HSE06 are single points on the r²SCAN+rVV10 structures and lattice, and of those only rev-vdW-DF2 has dispersion. The cell keeps the untreated lattice, so a modified layer can be strained. Energies have no zero-point, thermal or spin–orbit terms, and none is a barrier. Each slab's energy had a search for lower electronic states, spin-polarised ones included (a lighter one in HSE06). Each gas is the lowest of a few shapes, in each functional's own lowest spin, which needn't be the measured ground state.", "starting_surface": "Ge₆₀H₂₄, over 135.8 Å². The slab was cut from the bulk crystal, with 5 atomic layers and an H-capped back. The lowest layer and its H are held.", "search": "Basin hopping with short anneals, on the learned potentials PET-MAD-XS and PET-MAD-S (1.6), which have no spin, tried 9,951 structures, with the added atoms on the surface, in its bonds and beneath it. The lowest structures on like materials, at a lower coverage (repeated at other sites) and with other added elements were also tried here, first on a learned potential. The surface's own atoms could move, but none was added or lost beyond the exchange, which fixes only the net composition. A structure didn't count if a molecule had come off (but for a hydride that hydrogen bonds hold), if two like added atoms had bonded, if one lay among the held atoms, or if it stood over 6 Å above the starting top. DFT calculated 16 of them and relaxed 13, with PET-MAD-S choosing the optimiser's steps. The lowest in this cell needn't be the real surface's form, nor one that it can reach.", "known_errors": "This kind's check against measurements passed for structures, and missed for energies and levels. In r²SCAN+rVV10, 25 bond lengths of adatoms on metals, Si and Ge were off by a mean 1.3% (0.03 Å), and the commonest site was right in all 30 layers, though for I on Ni(100) the lowest structure was a rebuilt one, and not the measured overlayer. It overbound H, O, Cl and I on metals by a mean 12% of the bond to the free atom (0.41 eV in 14 cases, against a mark of 8%), and by 28% in the four with a halogen. On those 14, rev-vdW-DF2 erred by 12% and RPBE by 5%. They take the lowest calculated coverage, which can be below the measured one. In r²SCAN+rVV10, eight changes of a work function, ionisation energy or electron affinity were off by a mean 38% (0.51 eV, against a mark of 25%), and 11 of 12 measured signs were right. The largest error was 87% (2.6 eV), for O on diamond, where the search found a rebuilt layer that the real surface needn't have. No binding energy was checked on a semiconductor. Against nine measured enthalpies of reactions among main-group gases, the bare electronic energies were off by a mean 2% (0.16 eV) in r²SCAN+rVV10, 8% in RPBE, 5% in rev-vdW-DF2 and 2% in HSE06. Against four of tungsten's fluorides, which also lack spin–orbit coupling, r²SCAN+rVV10 overbound by a mean 7% (0.9 eV). Removal energies haven't been checked against measurements, and aren't etch rates. They can jump by several eV between coverages, with how well the hole heals. Of about 1,600 whose remaining atoms another calculation also reached, a fifth were over 10% lower with the rest in its lowest known form. RPBE's removal energies can be far below the others'. In one test each on Si, TiN and HfO₂, relaxing the slabs in RPBE at its own volume raised them by 1, 5 and 19% (up to 0.65 eV), which closed under a fifth of that difference. A second search, twice as hard and from another seed, ended over 0.05 eV a cell above or below the first in 3 of 78 plain overlayers, and in 33 of 76 rebuilt layers. Those 33 differed by a median 3% of the mean reaction energy (0.04 eV), and four by over 10%. On the same structures and one k-point, VASP differed from our DFT code by a mean 0.7% in both 173 reaction energies (0.01 eV) and 100 removal energies (0.03 eV).", "lowest_structure_in_r²SCAN+rVV10": "The added atoms lie on the surface, and break none of its back bonds.", "reaction_energies_eV (negative is downhill)": [{"reaction": "H(surface) + HBr(g) → Br(surface) + H₂(g)", "mean_from_the_starting_surface": {"r²SCAN+rVV10": -0.86, "RPBE": -0.51, "rev-vdW-DF2": -0.86, "HSE06": -0.59}, "methods_on_its_sign": "they agree", "mean_from_3_to_6_in_the_cell": {"r²SCAN+rVV10": -0.81, "RPBE": -0.41, "rev-vdW-DF2": -0.79, "HSE06": -0.52}}, {"reaction": "H(surface) + 1/2 Br₂(g) → Br(surface) + 1/2 H₂(g)", "mean_from_the_starting_surface": {"r²SCAN+rVV10": -1.38, "RPBE": -0.99, "rev-vdW-DF2": -1.3, "HSE06": -1.14}, "methods_on_its_sign": "they agree"}], "taking_off_an_atom": {"about": "The energy to take one atom of the surface into the gas, alone or with ligands from within 5 Å. PET-MAD-S ranked up to 12 unlike atoms that have enough within that reach, mostly with only their own and the nearest others, and DFT relaxed what the easiest of those left behind. That had no further search, so each value is an upper bound on its reaction's energy in this cell. A lone atom was taken from a modified site. Bonds and moves are net changes, since a like atom can drop into the hole. Only these products were tried.", "from_this_surface": [{"leaves_as": "GeBr(g)", "its_unpaired_electrons_in_r²SCAN+rVV10": 1, "energy_eV": {"r²SCAN+rVV10": 4.46, "RPBE": 2.66, "rev-vdW-DF2": 3.61, "HSE06": 4.04}, "methods_on_the_sign": "they agree", "bonds_cut": {"Ge–Ge": 3}, "net_bonds_gained_by_the_rest": {"Ge–Ge": 2}, "its_ligands": "It had 1 of its 1 ligand already.", "atoms_tried": 4, "largest_move_of_the_rest_Å": 1.27, "doubts": ["Some of these results are doubtful; see the notes after them."], "notes_on_the_results": {"doubts": ["It has little or no gap in r²SCAN+rVV10, and the mesh was chosen for a slab with one."]}}, {"leaves_as": "GeBr₂(g)", "its_unpaired_electrons_in_r²SCAN+rVV10": 0, "energy_eV": {"r²SCAN+rVV10": 3.61, "RPBE": 1.4, "rev-vdW-DF2": 2.58, "HSE06": 2.91}, "methods_on_the_sign": "they agree", "bonds_cut": {"Ge–Ge": 3, "Ge–Br": 1}, "net_bonds_gained_by_the_rest": {"Ge–Ge": 1, "Ge–Br": 1}, "its_ligands": "It had 1 of its 2 ligands, and took 1 from other atoms.", "atoms_tried": 3, "largest_move_of_the_rest_Å": 1.74}, {"leaves_as": "GeBr₄(g)", "its_unpaired_electrons_in_r²SCAN+rVV10": 0, "energy_eV": {"r²SCAN+rVV10": 5.8, "RPBE": 2.82, "rev-vdW-DF2": 4.54, "HSE06": 4.86}, "methods_on_the_sign": "they agree", "bonds_cut": {"Ge–Br": 4, "Ge–Ge": 3, "Ge–H": 1}, "net_bonds_gained_by_the_rest": {"Ge–H": 1}, "its_ligands": "It had none of its 4 ligands, and took 4 from other atoms.", "atoms_tried": 2, "largest_move_of_the_rest_Å": 2.26}], "from_the_starting_surface": [{"leaves_as": "GeH(g)", "its_unpaired_electrons_in_r²SCAN+rVV10": 1, "energy_eV": {"r²SCAN+rVV10": 5.27, "RPBE": 4.0, "rev-vdW-DF2": 4.51, "HSE06": 5.09}, "methods_on_the_sign": "they agree", "bonds_cut": {"Ge–Ge": 3}, "net_bonds_gained_by_the_rest": {"Ge–Ge": 2}, "its_ligands": "It had 1 of its 1 ligand already.", "atoms_tried": 2, "largest_move_of_the_rest_Å": 1.29, "doubts": ["Some of these results are doubtful; see the notes after them."], "notes_on_the_results": {"doubts": ["It has little or no gap in r²SCAN+rVV10, and the mesh was chosen for a slab with one."]}}]}, "the_modified_layer": {"about": "All in r²SCAN+rVV10, as means over each group. For the surface's own atoms, two numbers are the values before and after the modification. Bonds are judged by distance. A back bond joins two of the starting surface's atoms, other than H and terminal groups, and counts as broken once it's 25% longer or another atom has gone into it. ICOHP (more negative for a stronger covalent bond, and not a bond energy) and the bond order ICOBI come from our DFT code's own, still provisional projection, and compare only between bonds of the same elements. Bader's charges are left out where their basins are in doubt. Löwdin's depend on the projection, and show only trends.", "added_atoms": [{"atoms": "6 Br, bonded to 1 Ge", "height_over_those_Å": 1.96, "Bader_charge_e": -0.46, "Löwdin_charge_e": -0.19, "Br–Ge": {"length_Å": 2.34, "ICOHP_eV": -5.44, "ICOBI": 0.88}}], "lowest_and_highest_added_atom_over_the_starting_top_Å": [0.63, 0.63], "mean_distance_to_the_nearest_like_added_atom_Å": {"Br": 4.0}, "the_surface's_atoms": [{"atoms": "6 Ge, bonded to 1 Br of the added atoms", "rise_Å": -0.07, "Bader_charge_e": [0.31, 0.37], "change_of_Löwdin_charge_e": 0.15, "back_bonds_an_atom": {"before": 3.0, "kept": 3.0}, "kept_back_bonds": {"to": "Ge", "length_Å": [2.433, 2.425], "ICOHP_eV": [-5.32, -5.36], "ICOBI": [0.921, 0.887]}}], "broken_back_bonds_in_the_cell": 0}, "levels_eV": {"about": "The edges are the highest filled and lowest empty levels on the mesh, from the vacuum over the top face. The whole slab's are often states of its untreated back, so the upper half's take only levels with a third or more of their weight above about the starting slab's middle, and can jump by 1 eV or more as a level crosses that share. They are a thin slab's, which may be surface states, and aren't the bulk's ionisation energy or electron affinity.", "edges": {"r²SCAN+rVV10": {"before": {"whole_slab": [-4.43, -3.41], "upper_half": [-4.43, -3.41]}, "after": {"whole_slab": [-5.46, -4.41], "upper_half": [-5.46, -4.41]}}, "HSE06": {"before": {"whole_slab": [-4.59, -3.19], "upper_half": [-4.59, -3.19]}, "after": {"whole_slab": [-5.66, -4.23], "upper_half": [-5.66, -4.23]}}}, "rise_of_the_vacuum_level_over_the_held_atoms'_potential": {"r²SCAN+rVV10": 1.04, "RPBE": 0.96, "rev-vdW-DF2": 0.97, "HSE06": 1.08}}, "other_structures": {"others_that_r²SCAN+rVV10_relaxed_to_within_0.01_to_0.2_eV_a_cell": 3, "some_with_other_sites_or_bonds (which needn't be the next lowest)": [{"r²SCAN+rVV10_energy_above_this_one_eV_a_cell": 1.06, "added_atoms": "6 Br bonded to 1 Ge. Broken bonds of the surface's own: 1. New ones: 1."}]}, "structure": {"about": "Relaxed in r²SCAN+rVV10, in Cartesian Å, and without its 48 deepest atoms.", "cell": [[12.0, 0.0, 0.0], [0.0, 11.313, 0.0], [0.0, 0.0, 30.0]], "added": ["Br 8.00 4.07 13.07", "Br 0.00 9.73 13.07", "Br 8.00 9.73 13.07", "Br 0.00 4.07 13.07", "Br 4.00 9.73 13.07", "Br 4.00 4.07 13.07"], "others": ["H 2.00 0.59 12.48", "H 6.00 0.59 12.48", "H 10.00 0.59 12.48", "H 6.00 6.25 12.48", "H 10.00 6.25 12.48", "H 2.00 6.25 12.48", "Ge 2.00 1.42 11.20", "Ge 6.00 1.42 11.20", "Ge 10.00 1.42 11.20", "Ge 6.00 7.08 11.20", "Ge 2.00 7.08 11.20", "Ge 10.00 7.08 11.20", "Ge 8.00 2.79 11.12", "Ge 0.00 8.44 11.12", "Ge 8.00 8.44 11.12", "Ge 0.00 2.78 11.12", "Ge 4.00 8.44 11.12", "Ge 4.00 2.78 11.12", "Ge 2.00 0.00 9.21", "Ge 10.00 0.00 9.21", "Ge 2.00 5.66 9.21", "Ge 10.00 5.66 9.21", "Ge 6.00 0.00 9.21", "Ge 6.00 5.66 9.21", "Ge 8.00 9.92 9.19", "Ge 0.00 9.92 9.19", "Ge 8.00 4.26 9.19", "Ge 4.00 9.92 9.19", "Ge 0.00 4.26 9.19", "Ge 4.00 4.26 9.19"]}, "run_times": ["r²SCAN+rVV10 relaxation of the starting surface in our DFT code, with other functionals' single points (84 atoms): 1,181 s on 16 vCPUs (AMD EPYC).", "r²SCAN+rVV10 relaxations of a gas in our DFT code, with other functionals' single points, 7 runs (2 to 5 atoms): 29 to 864 s each on 8 vCPUs (AMD EPYC, Intel Xeon).", "relaxations with the treatment undone, on the learned potential PET-MAD-S (1.6): 65 s on 16 vCPUs (AMD EPYC 9755).", "r²SCAN+rVV10 relaxations of the surfaces that products leave behind, in our DFT code, with other functionals' single points (82 atoms): 1,580 s on 16 vCPUs (AMD EPYC).", "HSE06 single points in our DFT code, from r²SCAN+rVV10's states, 2 runs (84 atoms): 108 to 186 s each on one H100.", "a look for atoms to remove, on the learned potential PET-MAD-S (1.6): 17 s on 16 vCPUs (Intel Xeon).", "basin hopping on the learned potentials PET-MAD-XS and PET-MAD-S (1.6), 2 runs (84 atoms): 839 to 938 s each on 16 vCPUs (AMD EPYC, Intel Xeon).", "r²SCAN+rVV10 relaxations of a coverage's candidates in our DFT code, with other functionals' single points (84 atoms): 5,762 s on 16 vCPUs (AMD EPYC 9755).", "relaxations with a learned potential, and not DFT, 4 runs (84 atoms): 1 s each on one shared H100.", "r²SCAN+rVV10 relaxations of the surfaces that products leave behind, in our DFT code, with other functionals' single points (81 atoms): 6,926 s on 32 vCPUs (Intel Xeon 6975P-C).", "a look for atoms to remove, on the learned potential PET-MAD-S (1.6): 45 s on 32 vCPUs (AMD EPYC 9755)."]}